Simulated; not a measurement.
{"formula": "Ag4InGa3", "space_group": "Imm2", "property": "optical response and colour of a metal", "method": {"name": "r²SCAN", "program": "dft", "known_error": "In our tests on 21 metals, its reflectance near 633 nm missed the measured one by 4 percentage points in the median, but by 19 to 28 in copper, TiN and AuAl₂, and in an earlier test by 38 in VN."}, "notes": ["The spectrum is that of independent particles, without local fields or spin–orbit coupling. The free electrons' damping isn't calculated, but taken as 0.1 eV. The transitions between bands are smeared by 0.1 eV, and their lifetimes, which would smooth peaks and dips, are left out.", "A reflectance is a flat surface's at normal incidence, and the colour is that of its mirror reflection in daylight. They and ε are means over polarisations. The film is free-standing and has that mean ε, and the sunlight is AM1.5G. The sphere is far smaller than the wavelength, and a value for a range is a mean over photon energy.", "r²SCAN puts the filled d bands of Ag too high, so any transitions from them begin too low, in a true metal by some tenths of an eV.", "The lowest plasmon is taken as the first energy at which ε₁ rises through zero with an ε₂ under 2, or under 5 if that zero is sharp. The strongest peak of energy loss can lie far higher. Over 8 eV ε₁ often grazes zero, so the plasmon can be many eV wide, and another zero could have counted. Its energy hasn't been tested against measurement."], "values": {"unscreened_plasma_energy_of_free_electrons_eV": 6.85, "least_unscreened_plasma_energy_over_polarisations_eV": 5.69, "polarisation_of_plasmon_and_onset": "along b", "lowest_plasmon_eV": 10.43, "interband_onset_eV": null, "reflectance_percent": {"450 nm": 77, "550 nm": 79, "633 nm": 77, "650 nm": 77}, "permittivity_at_633_nm": {"ε1": -23, "ε2": 22}, "interband_ε2": {"0.5 eV": 126, "0.75 eV": 69, "1 eV": 50, "1.25 eV": 40, "1.5 eV": 31, "2 eV": 21, "3 eV": 8.2, "5 eV": 2.9}, "plasmonic_quality_−ε1/ε2_at_633_nm": 1.0, "colour_CIELAB": {"L*": 91, "a*": -1, "b*": 1, "C*": 1}, "sunlight_absorbed_by_an_opaque_piece_percent": 20, "daylight_through_a_10_nm_film_percent": 18, "width_of_hyperbolic_range_eV": 0.0, "absorption_of_a_small_sphere_in_water_um2_per_um3": {"400 to 700 nm": 9.5, "700 to 1350 nm": 2.3}, "mean_interband_ε2_from_800_to_2500_nm": 58}, "structure": {"cell": {"a": 5.836, "b": 9.883, "c": 5.181}, "sites": [["Ag", "4c", 0.2494, 0, 0], ["Ag", "4d", 0, 0.2494, 0.2305], ["In", "2a", 0, 0, 0.5073], ["Ga", "2b", 0, 0.5, 0.024], ["Ga", "4d", 0, 0.278, 0.7318]], "relaxed_in": "r²SCAN", "starting_structure": "a calculated one from the Alexandria database"}, "ground_state": {"method": "r²SCAN", "program": "dft", "energy_above_hull_meV_per_atom": 120, "magnetic_order": "none"}, "notes_on_the_results": {"notes": ["The free electrons' plasma energy is 6.85 eV (7.1 along a, 7.6 along b and 5.7 along c). The plasmon is given for light polarised along b, where the crystal conducts best. With the transitions between bands, the lowest plasmon lies at 10.43 eV, where that polarisation's ε₁ rises through zero and ε₂, with the free electrons' part, is 1.2.", "For light polarised along b, the ε₂ of the transitions between bands is already over 1 at 0.3 eV, the lowest energy that is looked at, so no onset is given. A clear window, in which it stays under 1 just above the plasmon, is looked for only where the plasmon lies under 5 eV.", "At 633 nm, by axis, ε is −17 + 21i along a, −31 + 19i along b and −22 + 28i along c. Depending on the polarisation, it reflects 73% along a, 84% along b and 75% along c, a contrast of 11 points.", "The absorption of a small sphere of it in water has no strong, clear peak between 0.5 and 5 eV, but rises to 178 μm² per μm³ by 5 eV. The sphere's plasmon needs ε₁ near −3.5 and a small ε₂."]}, "run_times": {"this_property": ["r²SCAN single point with independent-particle optics (8 atoms, 432 k-points, 110 bands, k·p interpolation between the k-points): 3.4 min on 4 vCPUs (Intel Xeon)."]}}